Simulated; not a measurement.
{"fragment": "Ti(CH3)Cl", "formula": "TiCH3Cl", "face": "γ-TiAl(110)", "about": "Part of a network of reactions for the thermal atomic layer deposition of TiAl on itself. The slab was cut from the crystal at rev-vdW-DF2's lattice (a = 2.808, c = 4.064 Å), and is 8.4 Å thick, with its lowest 57% of atoms held and Al outermost. Its indices are those of the usual four-atom cell, whose a is √2 times that one. In rev-vdW-DF2 it had the lowest surface energy, by only 1 to 3%, of 8 endings of 5 low-index faces that aren't polar, each in its smallest cell, at chemical potentials midway between those of the film's equilibria with its two neighbouring solids. In rev-vdW-DF2's tests of this slab with Cl, CO and an adatom, a finer k-mesh than the energies' moved an energy of adsorption by up to 0.02 eV (1.3%), a wider cell (where the site was the same) by 0.02 eV (1.4%), and more held layers by 0.09 eV (6.0%), where the percentages are of those energies' mean size. The film is taken to be this form of the crystal, though it may grow in another, or be amorphous. The clean slab has no moment in rev-vdW-DF2, but r²SCAN+rVV10 has a magnetic state that is 5 meV an atom lower, which isn't used.", "method": "Plane-wave PAW DFT. rev-vdW-DF2 made the structures and vibrations, from starts that learned potentials proposed, and r²SCAN+rVV10, optB88-vdW and RPBE are single points on those structures. optB88-vdW is close kin to rev-vdW-DF2, so their agreement shows little, and RPBE has no dispersion, so it binds large fragments too weakly. A star marks what is adsorbed. Each fragment is alone in its cell on a clean face, where a film that grows is crowded and rough. Energies are electronic, with no zero-point energy unless they say so. The slab is Al48Ti36, with its lowest 48 atoms held, in a cell of 1.37 nm² by 25 Å, with a dipole correction. Its k-mesh is 2×2 shifted for structures and 3×3 for energies, which are extrapolated from a Gaussian smearing of 0.2 eV. Each energy had a search for lower electronic states. rev-vdW-DF2's also tested for a magnet, and the other methods have spin only where it found one. Free molecules and solids were relaxed in rev-vdW-DF2 too, in cells and meshes of their own, and each method has one cutoff for them and the slab. Atoms count as bonded within 1.22 times the sum of their covalent radii plus 0.1 Å, and hollows of different stacking aren't told apart. Wavenumbers are with the slab held still, so by the reduced mass the stretch of a bond to one of its atoms is too low, by up to about half where that atom is much the lighter.", "search": "The learned potential PET-MAD relaxed 112 starts, which were made by docking it at random sites. It then tried 64 changes to the lowest. Another learned potential relaxed 144 more starts. DFT relaxed 2 of the proposed structures.", "known_errors": ["Against 9 binding energies of H, O and small molecules on Ru, Rh and Ir, derived from measurements, the mean absolute error was 0.33 eV (29% of the mean size) in rev-vdW-DF2, 0.49 (43%) in r²SCAN+rVV10, 0.33 (29%) in optB88-vdW and 0.29 (25%) in RPBE. In rev-vdW-DF2, all of them were too strong. RPBE's error is mostly that of NH₃ and two alkanes, which it binds too weakly or not at all. In rev-vdW-DF2, 7 differences between them of over 0.2 eV (0.61 on average) were 25% off, and 100% had the right sign. So rev-vdW-DF2 missed our pass mark (0.2 eV and 25%, with differences under 50% off and 85% right in sign). Trends between faces are barely tested. No measured case had a halogen, a precursor or a large ligand, or was on Mo or a compound.", "In all 26 whole reactions that were checked against tabulated enthalpies (of metal halides, carbonyls and RuO₄), all four methods put the way from the gaseous precursor to the film too far uphill, by a mean 1.6 to 1.9 eV a molecule (47% to 57% of the mean size). Their spread doesn't show this error, and how it's shared among the steps is unknown.", "A random 75 early fragments were searched again, about three times as hard and from another seed. In rev-vdW-DF2 that found a state over 0.1 eV lower (3% of a mean formation energy) in 6 of them, by at most 0.8 eV. The larger ones among them had had about 50 to 65 starts on PET-MAD, where later ones have 112."], "formation_energy_eV": {"reaction": "Ti(solid) + CH4(g) + HCl(g) → Ti(CH3)Cl* + H2(g)", "rev-vdW-DF2": -1.79, "r²SCAN+rVV10": -2.0, "optB88-vdW": -1.89, "RPBE": -1.27, "range": "0.73 eV, 42% of their mean size (0.21 eV without RPBE)", "signs": "agree"}, "in_rev-vdW-DF2": {"bonded": "Ti to 4 Al and 1 Ti; C to 1 Al; Cl to 1 Al", "bonds_to_the_slab_Å": {"Ti1–Ti(s)": [2.59], "Ti1–Al(s)": [2.69, 2.79, 2.83, 2.87], "C2–Al(s)": [2.22], "Cl6–Al(s)": [2.51]}, "own_bonds_Å": {"Ti1–C2": 2.15, "C2–H3": 1.1, "C2–H4": 1.12, "C2–H5": 1.12, "Ti1–Cl6": 2.36}, "bader_charge_e": -0.49, "bader_charges_e": {"Ti1": 0.95, "C2": -0.72, "H3": 0.05, "H4": 0.0, "H5": -0.0, "Cl6": -0.76}, "work_function_eV": {"clean": 4.29, "with_it": 4.14}, "d_band_centre_of_the_bonded_atoms_when_clean_eV": 1.13, "moment_of_the_cell_μB": 0.32, "largest_move_of_a_slab_atom_Å": 0.14, "wavenumbers_cm-1": "61 97 112 131 162 187 250 300 344 395 551 576 1146 1359 1385 2787 2861 2998", "poses_and_their_eV_above_it_on_the_structures_mesh": [["Ti to 4 Al and 1 Ti; C to 1 Al; Cl to 1 Al", 0.0], ["Ti to 4 Al and 1 Ti; C to 1 Al; Cl to 1 Al", 0.29]], "structure_Å": "Ti1 0.00 0.00 1.26; C2 1.44 -1.25 2.24; H3 2.32 -1.88 2.46; H4 0.56 -1.85 2.57; H5 1.56 -0.35 2.89; Cl6 -1.48 1.36 2.50; Ti(s) -0.09 0.06 -1.34; Al(s) -2.17 1.46 0.08; Al(s) 2.01 1.47 0.01; Al(s) 2.04 -1.33 0.11; Al(s) -2.15 -1.36 0.02"}, "doubts": ["Some of these results are doubtful; see the notes after them."], "notes_on_the_results": {"doubts": ["It has a moment, but r²SCAN+rVV10 would make the whole slab a magnet. So that method ran without spin, and its energy includes rev-vdW-DF2's change with spin, of -0.01 eV.", "It has a moment in RPBE that differs from rev-vdW-DF2's by over 2 μB, so that energy may include the slab's own magnetism."]}, "run_times": ["a search for a fragment's poses with the learned potential PET-MAD (90 atoms): 605 s on 16 vCPUs (AMD EPYC).", "relaxations with a learned potential, and not DFT (90 atoms): 19 s on one shared H100.", "rev-vdW-DF2 relaxation of a slab, 3 runs (84 to 90 atoms): 24 to 617 s each on 16 vCPUs (AMD EPYC, Intel Xeon).", "rev-vdW-DF2 single point on a slab, with a search for lower electronic states, 4 runs (84 to 90 atoms): 22 to 387 s each on 16 vCPUs (AMD EPYC, Intel Xeon).", "r²SCAN+rVV10 single point on a slab, with a search for lower electronic states, 2 runs (84 to 90 atoms): 85 to 332 s each on 16 vCPUs (AMD EPYC, Intel Xeon).", "optB88-vdW single point on a slab, with a search for lower electronic states, 2 runs (84 to 90 atoms): 35 to 480 s each on 16 vCPUs (AMD EPYC, Intel Xeon).", "RPBE single point on a slab, with a search for lower electronic states, 2 runs (84 to 90 atoms): 26 to 370 s each on 16 vCPUs (AMD EPYC).", "rev-vdW-DF2 force constants of an adsorbate by finite differences in the DFT code (90 atoms): 1,679 s on 16 vCPUs (Intel Xeon)."]}